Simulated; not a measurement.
{"formula": "SmCrGe3", "space_group": "P6_3/mmc", "property": "surface energy and work function", "of": {"face": "(1 0 -1 0)", "terminations": ["Ge, with Sm at 0.30 Å beneath it as cut", "Ge, with Sm at 0.31 Å beneath it as cut"]}, "method": {"name": "r²SCAN on a slab", "program": "our DFT code", "known_error": "In our r²SCAN tests on four faces of Fe and Ni, work functions were 0.25 to 1.0 eV too low, and Fe's mean surface energy matched measurement; other magnets' are untested."}, "notes": ["The slab was started in the crystal's magnetic order, and no other was tried at the face.", "The surface stress is rough: in our test on one face of a metal, it went from 0.8 to 1.9 N/m with the mesh and the thickness.", "The moments are sizes, for each element's outermost atoms, however deep those lie. Each is within a sphere whose radius is about 0.4 of its atom's shortest bond, so a change in that bond at the face changes the value by that alone.", "The cut breaks 22.4 Sm–Ge (3.07 to 3.26 Å) and 11.2 Ge–Ge (2.52 to 2.54 Å) bonds per nm², for the two new faces together.", "The slab's two sides differ, so its energy and stress are their means, and any pair of numbers is in the order of the terminations.", "The slab is bare and stoichiometric. A learned potential (PET-OMat) chose its cut and starting positions, from which r²SCAN relaxed it. A reconstruction may have been missed, and no other thickness was tried.", "The remaining notes are on the crystal's structure and ground state.", "Sm is calculated as trivalent, with its 4f electrons held in the core, so their moment and levels are left out. Its PAW file is pslibrary's, regenerated with an added f projector that was set by agreement with VASP.", "r²SCAN puts the magnetic metals Cr, Fe and Co too low in energy beside many of their compounds, so one that has been made can seem unstable, most of all where that element is among its competing phases.", "r²SCAN can give a metal moments that are too large, or that the real one lacks, and can choose the wrong order."], "caution": "Some of these results are doubtful; see the notes after them.", "values": {"mean_surface_energy_J_per_m2": 1.03, "work_function_eV": [4.46, 4.34], "mean_tensile_surface_stress_averaged_over_directions_N_per_m": 3.1, "outer_atoms_move_out_from_slab_middle_A": [{"Ge": 0.12}, {"Ge": 0.1}], "moment_within_spheres_of_topmost_atoms_μB": [{"Cr": 2.78}, {"Cr": 2.73}], "their_moment_within_spheres_in_the_crystal_μB": [{"Cr": 2.65}, {"Cr": 2.65}]}, "structure": {"cell": {"a": 6.114, "c": 5.832}, "sites": [["Sm", "2c", "1/3", "2/3", 0.25], ["Cr", "2a", 0, 0, 0], ["Ge", "6h", 0.8045, 0.609, 0.25]], "relaxed_in": "r²SCAN", "starting_structure": "a calculated one from the Materials Project", "slab": {"atoms": 40, "thickness_A": 10.6, "surface_cell": {"a": 6.11, "b": 11.66, "gamma": 90.0}}}, "ground_state": {"method": "r²SCAN", "program": "our DFT code", "energy_above_hull_meV_per_atom": 60, "magnetic_order_without_4f_moments": "antiferromagnetic"}, "notes_on_the_results": {"notes": ["Those differ slightly, which adds to the error of any difference between the runs, and can by itself fail a check."]}, "run_times": {"this_property": ["The learned potential PET-OMat, first guess at the structure, which DFT may not use (20 atoms): 6 s on 4 vCPUs (AMD EPYC).", "The learned potential PET-OMat, screening and relaxations of candidate slabs, 4 runs: from 24 s (at most 96 atoms, 1 face) to 2.3 min (at most 96 atoms, 6 faces) on 16 vCPUs, summing to 4.5 min.", "Our DFT code, r²SCAN relaxation in a fixed cell, 4 runs (spin-polarised, cell with vacuum): from 42 s (20 atoms, 36 k-points, 5 steps) to 11 min (60 atoms, 18 k-points, 9 steps) on 16 vCPUs (Intel Xeon), summing to 25 min.", "Our DFT code, r²SCAN single point, 9 runs (spin-polarised): from 49 s (20 atoms, 81 k-points, cell with vacuum) to 11 min (60 atoms, 36 k-points, cell with vacuum) on 16 vCPUs (Intel Xeon), summing to 50 min.", "Our DFT code, r²SCAN relaxation in a fixed cell (40 atoms, 24 k-points, spin-polarised, cell with vacuum, 7 steps): 24 min on 16 vCPUs (AMD EPYC).", "Together these used 28 vCPU-hours.", "These runs were for 5 cuts of its faces together."]}}